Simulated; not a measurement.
{"formula": "Sr3SnSe4", "space_group": "Pmm2", "property": "Seebeck coefficient against doping and temperature", "of": {"carriers": "holes"}, "method": {"name": "Boltzmann equation at a constant relaxation time, on HSE06's bands with spin–orbit coupling, as our own script fitted them to its levels and r²SCAN's", "program": "The DFT code and BoltzTraP2 26.3.1", "known_error": "In our tests on 16 doped crystals with gaps under 1 eV in r²SCAN, it missed 66 measured coefficients by 20 μV/K in the median, and nine in ten by under 70. Our checks add no k-points between the lines that a note describes, so a value can occasionally be off by several times what they show, above all where many bands cross near an edge, as in a supercell."}, "notes": ["Each mass is that of one parabolic band with as many holes and the same conductivity or Seebeck coefficient.", "While one sign of carrier conducts, the coefficient depends on how the relaxation time changes with energy, and not on its length. The second set of values has scattering in proportion to the density of states, which in doped crystals missed measurements by more, nearly always falling short, and sometimes had the wrong sign.", "The highest power factor is sought among the dopings of 10¹⁷ to 10²¹ per cm³ that give the coefficient the carriers' own sign, and leave the Fermi level within 0.5 eV of the gap.", "Doping only moves the Fermi level in the static crystal's bands, which is crude at 10²¹ per cm³. Phonon drag and polarons are left out, and whether the crystal can be so doped or so heated isn't calculated."], "caution": "Some of these results are doubtful; see the notes after them.", "values": {"net_doping_per_cm3": [1e+18, 1e+19, 1e+20, 1e+21], "seebeck_coefficient_microvolt_per_K": {"300 K": [401, 206, 65, null], "600 K": [484, 288, 119, null], "900 K": [528, 343, 162, null]}, "seebeck_coefficient_with_scattering_by_density_of_states_microvolt_per_K": {"300 K": [375, 184, 20, null], "600 K": [442, 245, 67, null], "900 K": [469, 287, 104, null]}, "seebeck_coefficient_by_axis_microvolt_per_K": {"a": {"300 K": [407, 212, 67, null], "600 K": [490, 294, 123, null], "900 K": [533, 348, 167, null]}, "b": {"300 K": [null, null, null, null], "600 K": [null, null, null, null], "900 K": [null, null, null, null]}, "c": {"300 K": [398, 202, 63, null], "600 K": [478, 283, 116, null], "900 K": [523, 337, 158, null]}}, "conductivity_over_relaxation_time_1e18_per_ohm_m_s": {"300 K": [0.11, 1.0, 8.9, null], "600 K": [0.096, 0.94, 8.5, null], "900 K": [0.088, 0.86, 7.9, null]}, "conductivity_over_relaxation_time_by_axis_1e18_per_ohm_m_s": {"a": {"300 K": [0.14, 1.4, 13, null], "600 K": [0.13, 1.3, 12, null], "900 K": [0.13, 1.2, 12, null]}, "b": {"300 K": [null, null, null, null], "600 K": [null, null, null, null], "900 K": [null, null, null, null]}, "c": {"300 K": [0.17, 1.7, 14, null], "600 K": [0.15, 1.5, 13, null], "900 K": [0.14, 1.3, 12, null]}}, "undoped_seebeck_coefficient_microvolt_per_K": {"600 K": -84, "900 K": -59}, "undoped_seebeck_coefficient_with_scattering_by_density_of_states_microvolt_per_K": {"600 K": -229, "900 K": -202}, "undoped_seebeck_coefficient_by_axis_microvolt_per_K": {"a": {"600 K": -108, "900 K": -78}, "b": {"600 K": null, "900 K": null}, "c": {"600 K": -62, "900 K": -41}}, "undoped_conductivity_over_relaxation_time_1e18_per_ohm_m_s": {"600 K": 0.00038, "900 K": 0.015}, "undoped_conductivity_over_relaxation_time_by_axis_1e18_per_ohm_m_s": {"a": {"600 K": 0.00055, "900 K": 0.022}, "b": {"600 K": null, "900 K": null}, "c": {"600 K": 0.0006, "900 K": 0.023}}, "undoped_carriers_of_each_sign_per_cm3": {"600 K": 1800000000000000.0, "900 K": 7.7e+16}, "fermi_level_below_the_valence_band_top_eV": {"300 K": [-0.06, 0.01, 0.15, null], "600 K": [-0.17, -0.05, 0.13, null], "900 K": [-0.3, -0.12, 0.1, null]}, "conductivity_mass_in_electron_masses": {"300 K": [0.27, 0.27, 0.32, null], "600 K": [0.3, 0.3, 0.33, null], "900 K": [0.32, 0.33, 0.36, null]}, "seebeck_mass_in_electron_masses": {"300 K": [0.49, 0.47, 0.48, null], "600 K": [0.46, 0.46, 0.48, null], "900 K": [0.48, 0.48, 0.49, null]}, "highest_power_factor_over_relaxation_time_1e10_W_per_m_K2_s": {"300 K": 4.6, "600 K": 12, "900 K": 21}, "doping_at_that_power_factor_per_cm3": {"300 K": 2e+19, "600 K": 9e+19, "900 K": 1e+20}, "seebeck_coefficient_at_that_power_factor_microvolt_per_K": {"300 K": 163, "600 K": 128, "900 K": 142}, "gap_of_these_bands_eV": 0.98}, "structure": {"cell": {"a": 4.365, "b": 12.399, "c": 4.412}, "sites": [["Sr", "1a", 0, 0, 0], ["Sr", "2h", 0.5, 0.2528, 0.4968], ["Sn", "1b", 0, 0.5, 0.014], ["Se", "1c", 0.5, 0, 0.4998], ["Se", "1d", 0.5, 0.5, 0.4311], ["Se", "2g", 0, 0.2526, 0.9985]], "relaxed_in": "r²SCAN+rVV10", "starting_structure": "a calculated one from the Open Quantum Materials Database"}, "ground_state": {"method": "r²SCAN+rVV10", "program": "dft", "energy_above_hull_meV_per_atom": 20, "magnetic_order": "none"}, "notes_on_the_results": {"notes": ["The bands are r²SCAN's, corrected by a fit to HSE06's own levels at 39 k-points. Near the edges the fit misses a point that is left out of it by about 1 meV, on average.", "The bands have a gap of 0.98 eV.", "The sums count the calculated bands' states within 1.2 eV of the band edges, with BoltzTraP2's limit on the Fermi function's argument (fd._FD_XMAX) set to 60. For the second set, our script finds the mean squared velocity at each energy in bins of 0.005 meV, on up to eight randomly shifted k-meshes.", "BoltzTraP2 interpolated the bands from 653 k-points that symmetry leaves distinct, and misses further points near the edges by about 2 meV. The crystal's lattice planes lie up to 12.4 Å apart, so each k-point near a band edge was put on a line of 16 across the zone, at right angles to those planes. As a check, the sums were repeated with lines of half as many, and with a Fourier series that is smoother from one line to the next, each time with other random shifts. That changes the given tables of Seebeck coefficients and conductivities by 5% or less, with a coefficient's size taken as at least 86 μV/K and at most 500. Any that it changes by over 5%, or doesn't give, is null, as is an axis's coefficient wherever its conductivity is. So is any mass or power factor that rests on one, or itself changes by over 10%, or whose best doping isn't settled. The values along an axis are null wherever it conducts under 2% as well as the best, since the fit's errors of a few meV can exceed the bands' own dispersion along it.", "The undoped crystal's own electrons and holes change the coefficient by 10 μV/K or more up to 10¹⁸ per cm³ at 900 K, and the second set's often at heavier doping and lower temperature too. Those values hang on the gap, and on giving electrons and holes the same relaxation time.", "The undoped values hang on the gap, and the coefficient above all on the assumption that electrons and holes have the same relaxation time. At 600 and 900 K they hold only for a perfect crystal, since a real one's defects can outnumber so few carriers. At 300 K so few carriers cross the gap that they aren't given.", "A Seebeck coefficient is also null where the Fermi level would lie over 0.5 eV beyond the gap, which wasn't calculated.", "The values without an axis are for grains of all orientations side by side. It can conduct under 5% as well along b as it does at best, so the coefficient there is of little use, and a few carriers of the other sign can set it.", "The remaining notes are on the crystal's structure and ground state.", "At its size, the gap in r²SCAN+rVV10 is typically 20 to 40% too narrow, by our tests, and can be under half the real one."]}, "run_times": {"this_property": ["r²SCAN single point, 2 runs (8 atoms): 9 s (36 k-points) and 15 s (144 k-points) on 4 vCPUs (AMD EPYC).", "r²SCAN single point with band energies (8 atoms, 100 k-points, bands at 118 k-points): 17 s on 16 vCPUs (AMD EPYC).", "r²SCAN single point with band energies (8 atoms, 100 k-points, bands at 16 k-points): 22 s on 4 vCPUs (AMD EPYC).", "r²SCAN+SOC single point with band energies, 7 runs (8 atoms, 80 k-points): from 9 s (bands at 4 k-points) to 82 s (bands at 83 k-points) on 16 vCPUs, summing to 3.9 min.", "Gaussian-process model of a hybrid's correction to the bands, 3 runs: 2 s each on 4 vCPUs (Intel Xeon), summing to 6 s.", "HSE06+SOC single point with band energies, 2 runs (8 atoms, 18 k-points, light settings): 93 s (bands at 13 k-points) and 2.8 min (bands at 18 k-points) on 16 vCPUs.", "r²SCAN+SOC single point with band energies, 3 runs (8 atoms, 80 k-points, bands at 97 k-points): 1.7 to 2.9 min each on 16 vCPUs (Intel Xeon), summing to 6.7 min.", "BoltzTraP2, band interpolation and Boltzmann transport, 3 runs (8 atoms, 6 bands): from 18 s (454 irreducible k-points) to 25 s (653 irreducible k-points) on 4 vCPUs (AMD EPYC), summing to 62 s.", "Together these used 4.2 vCPU-hours."]}}